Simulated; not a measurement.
{"formula": "InTi2F8", "space_group": "Immm", "property": "magnetic ordering temperature, exchange couplings and magnons", "method": {"name": "r²SCAN linear response, with a classical Monte Carlo", "program": "The DFT code and UppASD 6.0.2"}, "notes": ["These values belong to the calculated collinear order, which may well not be the real one, and another order would have others.", "The spins are turned slightly, with all the electrons free to relax, and the energy is mapped on E = −Σ J e·e over pairs of unit vectors, so a positive J favours parallel spins.", "The response leaves out the U with which the crystal was relaxed.", "The model leaves out anisotropy, which can hold a collinear order against a small gain.", "The Curie–Weiss temperature is much rougher than an ordering temperature, and can have the wrong sign where couplings compete.", "A coupling's neighbours are the number of such pairs that an atom of its first site has, on average.", "The remaining notes are on the crystal's structure and ground state.", "r²SCAN+U can choose the wrong magnetic order, or give one to a crystal that really has none.", "A U can give moments to a compound with one d electron that really has none, as it does the metal SrVO₃, and VO₂, whose ions really pair.", "With a U, an order of the d orbitals can distort a crystal far more than it really does."], "caution": "Some of these results are doubtful; see the notes after them.", "structure": {"cell": {"a": 3.923, "b": 5.933, "c": 15.789}, "sites": [["In", "2a", 0, 0, 0], ["Ti", "4i", 0, 0, 0.3409], ["F", "4i", 0, 0, 0.2272], ["F", "4j", 0.5, 0, 0.3417], ["F", "8l", 0, 0.2505, 0.4083]], "relaxed_in": "r²SCAN+U (U = 1.4 eV on Ti)", "starting_structure": "a calculated one from the Alexandria database"}, "values": {"curie_temperature_K": null, "mean_field_temperature_K": 172, "curie_weiss_temperature_K": 171, "model_keeps_the_order": false, "magnon_bandwidth_meV": null, "mean_spins_with_what_they_induce_μB": {"Ti": 0.5}, "chief_couplings": [{"pair": "Ti–Ti", "distance_Å": 3.92, "neighbours": 2, "J_meV": 23.1}, {"pair": "Ti–Ti", "distance_Å": 6.38, "neighbours": 2, "J_meV": -0.02}, {"pair": "Ti–Ti", "distance_Å": 7.78, "neighbours": 2, "J_meV": 0.05}, {"pair": "Ti–Ti", "distance_Å": 7.85, "neighbours": 2, "J_meV": -1.0}]}, "ground_state": {"method": "r²SCAN+U", "program": "dft", "energy_above_hull_meV_per_atom": 141, "magnetic_order": "ferromagnetic", "kind_of_order_is_decided_in_this_method": false}, "notes_on_the_results": {"notes": ["An oxide or a halide without a gap is often a false metal, whose couplings can be far from the real crystal's.", "In this calculation it is a metal.", "All of one atom's couplings add up to: Ti +44.2 meV. The model fades them out between 12 and 24 Å, and each sum is of the faded ones, though the chief couplings are given whole.", "Cooled in UppASD, the model ends in a spiral or canted state, 0.08 meV per spin below this order. That gain is 0.4% of the cooled state's energy. In that state the Ti–Ti pairs at 5.03 Å that are parallel in this order have a mean cosine of −1.00, and the Ti–Ti pairs at 6.38 Å that are parallel in this order have a mean cosine of −1.00.", "In a classical Monte Carlo (UppASD) the cooled state orders at 9.2 K, against 172 K in mean field. Since that state isn't the collinear order that was calculated, only the mean-field figure, which is nearly the same for both, is given as a value. Its couplings of over a twentieth of the strongest join the spins only into chains. The Monte Carlo's figure then rests on what little holds the order together, and on the shape of the sample that was simulated, so it isn't given as a value. Whether and where the real crystal orders would also depend on quantum fluctuations and on the anisotropy, which is left out.", "The response is on a k-mesh of 585 points, with a smearing of 0.1 eV.", "A metal's distant couplings converge slowly. In our test on 142 metals of up to 16 atoms, by the force theorem, a k-mesh 1.5 times as fine, with the couplings faded out by 36 Å, changed the mean-field temperature by a median 1%. It changed those stiffnesses and magnon speeds that we would give as values by a median 3%, and one in ten by over 14%, and it reversed the order's stability against small turns in 9 of the metals.", "The remaining notes are on the crystal's structure and ground state.", "The crystal's relaxation moved far from the starting structure.", "The crystal's relaxation began in space group P-3m1 with 11 atoms in the primitive cell, and didn't keep that symmetry.", "The magnetic order is undecided, since the lowest states are too close to rank with confidence.", "The ground state's Fermi level lies about 0.4 eV above a gap of about 1.4 eV, with 1 electron between them for every 11 atoms, and about 0.5 eV below a gap of about 0.5 eV, with 1 hole between them for every 11 atoms.", "The crystal comes out as a metal with its U, which suits insulators: a U favours moments, and an order of charges or orbitals that would open a gap can be missed."]}, "run_times": {"this_property": ["r²SCAN single point (11 atoms, 96 k-points, spin-polarised, light settings): 63 s on 4 vCPUs (AMD EPYC).", "r²SCAN single point with exchange couplings (11 atoms, 585 k-points, spin-polarised): 5.4 min on 16 vCPUs (Intel Xeon).", "UppASD, classical Heisenberg Monte Carlo temperature scan with the model's ground state (2 spins and 627 couplings per cell, supercells of some thousands of spins): 5.6 min on 2 vCPUs (Intel Xeon).", "Together these used 1.7 vCPU-hours."]}}